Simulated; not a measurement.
{"formula": "KThCu2P2", "space_group": "P-3m1", "property": "optical response and colour of a metal", "method": {"name": "r²SCAN", "program": "dft", "known_error": "In our tests on 21 metals, its reflectance near 633 nm missed the measured one by 4 percentage points in the median, but by 19 to 28 in copper, TiN and AuAl₂, and in an earlier test by 38 in VN."}, "notes": ["The spectrum is that of independent particles, without local fields or spin–orbit coupling. The free electrons' damping isn't calculated, but taken as 0.1 eV. The transitions between bands are smeared by 0.1 eV, and their lifetimes, which would smooth peaks and dips, are left out.", "A reflectance is a flat surface's at normal incidence, and the colour is that of its mirror reflection in daylight. They and ε are means over polarisations. The film is free-standing and has that mean ε, and the sunlight is AM1.5G. The sphere is far smaller than the wavelength, and a value for a range is a mean over photon energy. The dip is the lowest clear local minimum from 390 to 750 nm, and its place is only rough.", "r²SCAN puts the filled d bands of Cu too high, so any transitions from them begin too low, in a true metal by some tenths of an eV.", "The lowest plasmon is taken as the first energy at which ε₁ rises through zero with an ε₂ under 2, or under 5 if that zero is sharp. The strongest peak of energy loss can lie far higher."], "values": {"unscreened_plasma_energy_of_free_electrons_eV": 2.51, "least_unscreened_plasma_energy_over_polarisations_eV": 0.69, "polarisation_of_plasmon_and_onset": "across c", "lowest_plasmon_eV": 0.71, "interband_onset_eV": 0.79, "width_of_clear_window_above_plasmon_eV": 0.09, "reflectance_percent": {"450 nm": 34, "550 nm": 33, "633 nm": 34, "650 nm": 38}, "permittivity_at_633_nm": {"ε1": 5.0, "ε2": 8.7}, "dip_in_reflectance": {"wavelength_nm": 500, "reflectance_percent": 31}, "interband_ε2": {"0.5 eV": 0.0, "0.75 eV": 0.41, "1 eV": 4.5, "1.25 eV": 5.4, "1.5 eV": 11, "2 eV": 8.1, "3 eV": 10, "5 eV": 6.0}, "colour_CIELAB": {"L*": 64, "a*": 3, "b*": 0, "C*": 3}, "sunlight_absorbed_by_an_opaque_piece_percent": 63, "daylight_through_a_10_nm_film_percent": 45, "width_of_hyperbolic_range_eV": 0.35, "absorption_of_a_small_sphere_in_water_um2_per_um3": {"400 to 700 nm": 12, "700 to 1350 nm": 3.3}, "mean_interband_ε2_from_800_to_2500_nm": 4.1}, "structure": {"cell": {"a": 4.025, "c": 8.988}, "sites": [["K", "1a", 0, 0, 0], ["Th", "1b", 0, 0, 0.5], ["Cu", "2d", "1/3", "2/3", 0.2836], ["P", "2d", "1/3", "2/3", 0.7184]], "relaxed_in": "r²SCAN", "starting_structure": "a calculated one from the Alexandria database"}, "ground_state": {"method": "r²SCAN", "program": "dft", "energy_above_hull_meV_per_atom": 5, "magnetic_order": "none"}, "notes_on_the_results": {"notes": ["The free electrons' plasma energy is 2.51 eV (3.0 across c and 0.7 along c). The plasmon is given for light polarised across c, where the crystal conducts best. With the transitions between bands, the lowest plasmon lies at 0.71 eV, where that polarisation's ε₁ rises through zero and ε₂, with the free electrons' part, is 2.9. With such a loss a zero counts only if its width is under a fifth of its energy, and this one's width is 0.09 eV, which depends on the assumed damping. By axis, the lowest plasmons are: 0.71 eV across c and none under 8 eV (a zero at 0.19 eV is too damped) along c.", "Up to 8 eV, the mean ε₂ of the transitions between bands has local peaks of 16 at 1.7 eV, 13 at 3.6 eV and 8.0 at 6.4 eV. For light polarised across c, the ε₂ of the transitions between bands first reaches 1 at 0.79 eV. It stays under 1 from the plasmon up to 0.79 eV, which is a clear window of 0.09 eV, less than the transitions are smeared by.", "Between 0.5 and 5 eV, a small sphere of it in water absorbs with its most prominent peak at 0.66 eV, where its cross-section for each volume is 14 μm² per μm³ and ε is −3.1 + 3.3i for the polarisation that absorbs most. By 5 eV that cross-section has risen further, to 63. The sphere's plasmon needs ε₁ near −3.5 and a small ε₂.", "From 0.3 eV, the lowest energy that is looked at, to 0.65 eV the crystal is hyperbolic: ε₁ is negative for one polarisation and positive for another, and in both larger in size than ε₂. The loss matters least at 0.43 eV, where ε is −31 + 11i across c and 8.3 + 0.57i along c. Its upper end is set by the negative ε₁, and just beyond it ε is −3.1 + 3.3i across c."]}, "run_times": {"this_property": ["r²SCAN single point with independent-particle optics (6 atoms, 605 k-points, 84 bands, k·p interpolation between the k-points): 62 s on 4 vCPUs (Intel Xeon)."]}}